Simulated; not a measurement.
{"material": "amorphous Hf₂Si₂O₅N₂", "defect": "F in place of N", "method": "These results are calculated by density functional theory, in the hybrid HSE06 unless a key names another functional. The film is modelled by 6 periodic cells, with no surface, which were chosen from 12 for a low energy, a wide gap and few dangling bonds. First the learned potential PET-MAD-S 1.6 quenched them from the melt at about 70 K/ps, with springs to keep hot anions from pairing. r²SCAN then aged each by keeping whichever of over 100 local disturbances lowered it, and r²SCAN+rVV10 relaxed it to zero stress. Plain r²SCAN then relaxed its atoms once more. Each site is a random N atom of a cell. The film only relaxes about the defect, and isn't melted or annealed with it, so an impurity that was there during growth may be bonded otherwise. Our plane-wave PAW DFT code relaxed each charge at fixed volume and spin, first in r²SCAN (500 eV) from distorted starts and from the neighbouring charges' structures, and then in HSE06 (450 eV) from the best of those, at Γ. Spin–orbit coupling and zero-point motion are left out. Charged cells have Kumagai and Oba's correction, and vertical levels that of Gake et al., both in our own code, with the film's dielectric constants from perturbation theory in r²SCAN, at Γ in one to three of its cells.", "known_error": "In our tests, mostly on vacancies, H and main-group guests in oxides and nitrides, a site's thermodynamic level in HSE06 moved by 0.05 eV in VASP at the same structures (root mean square), by 0.2 in a cell four times as large, and by 0.2 with 60% more starts, which moved a mean of six sites by 0.1. Most hardly moved, and a few by 1 eV or more. Those starts moved HSE06's vertical levels by 0.4 eV, and formation energies in both HSE06 and r²SCAN by 0.2, apart from two sites in Si₃N₄. Where we compared them, HSE06's gaps of such cells lay from about 1.5 eV under measured ones (SiO₂ and AlN) to about 1 over (Nb₂O₅), so whether a level near an edge is in a real film's gap isn't settled.", "check_against_measurements": "We found no measured level of an identified defect in an amorphous nitride. In HSE06, eleven vertical levels in amorphous oxides were 0.9 eV from measured absorption, photoemission and detrapping energies (root mean square), which misses our bar of 0.6, though an absorption also has the attraction that these leave out. The error in a change was 1.2 eV, against 2.1 for predicting none. HSE06's thermodynamic levels in two silicate glasses failed against redox potentials in melts: under 80% of pairs were in order, and changes were worse than predicting none. A melt compensates each charge and these cells don't, and the errors follow the defect's charge, by about 1 eV for each unit.", "definitions": "A level is the Fermi level at which two relaxed charges are equal in energy, whatever barrier lies between them. A vertical level keeps the atoms of its first charge, and has no attraction between electron and hole. Each method's edges are its own highest filled and lowest empty levels of the same cell with nothing added. They can be tail states, and they and the film's own traps can lie on the miscoordinated atoms that a fast quench leaves. U is the level at which a charge gains an electron less that at which it loses one. It is given only at sites where every carrier is on or beside the defect, so its mean needn't be the difference of the mean levels. A carrier counts as spread if under about half of it lies in a sphere of 15 atoms' volume. So small a cell can't hold a shallow, hydrogen-like state. A state with no unpaired electron is spin-restricted. Each method has its own state of each charge, which is the lowest that it found, except that one with a spread carrier has to be 0.7 eV lower to count, and one with a carrier trapped elsewhere 0.5 eV. Charges that weren't tried can be lower, as the film itself can trap further carriers. A bond is any contact within 0.45 Å of the covalent radii's sum that no third atom bridges at over 80°. Formation energies have the Fermi level at the method's own valence edge, and exchange atoms with F₂ molecules and N₂ molecules. They leave out what the glass itself gained, where undoing the defect shows a gain. An atom's spin or share is that in its Voronoi cell.", "charges_tried": ["+2", "+1", "0", "−1"], "site": "1 of 6", "place_angstrom": [6.91, 11.38, 7.78], "bonds_of_the_N_that_was_there_in_r2scan": "Si at 1.71, Hf at 2.12, Hf at 2.15, Hf at 2.88 Å", "the_host_cells_atoms_by_number_of_bonds_in_r2scan": {"Hf": {"5": 2, "6": 12, "7": 4, "8": 2}, "N": {"3": 13, "4": 7}, "O": {"2": 14, "3": 32, "4": 4}, "Si": {"4": 19, "5": 1}}, "structure_before_relaxing_made_from_the_r2scan_host": {"lattice_angstrom": [[10.863, -0.011, -0.057], [-0.015, 11.334, -0.1], [-0.055, -0.101, 10.907]], "positions_angstrom": {"Hf1": [5.56, 5.99, 1.09], "Hf2": [10.49, 3.2, 0.88], "Hf3": [9.52, 10.22, 4.13], "Hf4": [1.74, 9.05, 3.22], "Hf5": [0.62, 1.36, 3.34], "Hf6": [0.44, 8.53, 8.6], "Hf7": [5.23, 2.88, 7.37], "Hf8": [8.93, 10.75, 7.78], "Hf9": [5.59, 2.89, 0.11], "Hf10": [8.07, 7.49, 9.51], "Hf11": [2.62, 6.98, -0.05], "Hf12": [9.38, 11.02, 0.49], "Hf13": [0.85, 6.94, 5.87], "Hf14": [4.26, 0.03, 8.98], "Hf15": [10.67, 5.39, 9.51], "Hf16": [6.47, 11.1, 5.69], "Hf17": [3.27, 2.99, 2.27], "Hf18": [4.59, 8.29, 8.82], "Hf19": [2.56, 3.46, 9.36], "Hf20": [7.2, 9.18, 2.26], "N21": [7.0, 2.75, 9.11], "N22": [5.1, 4.14, 2.03], "N23": [2.23, 5.58, 9.17], "N24": [4.67, 9.85, 10.13], "N25": [9.68, 6.85, 2.06], "N26": [2.04, 5.26, 6.29], "N27": [10.22, 7.36, 10.27], "N28": [9.02, 3.53, 5.25], "N29": [5.99, 0.71, 10.44], "N30": [1.25, 2.93, 7.61], "N31": [9.37, 4.76, 0.18], "N32": [6.93, 4.03, 6.92], "N33": [4.03, 9.88, 7.51], "N34": [10.29, 5.86, 4.64], "N35": [5.71, 10.43, 1.79], "N36": [9.92, 0.91, 4.51], "N37": [3.99, 7.01, 7.16], "N38": [10.77, 8.49, 4.27], "N39": [1.44, 8.73, 6.78], "O40": [5.97, 8.06, 5.44], "O41": [4.52, 6.98, 10.51], "O42": [7.49, 5.12, 2.25], "O43": [2.63, 1.54, 3.88], "O44": [8.59, 0.45, 9.8], "O45": [7.48, 9.78, 0.13], "O46": [3.98, 4.35, 7.9], "O47": [4.36, 6.35, 4.48], "O48": [6.58, 3.48, 4.19], "O49": [6.21, 7.43, 2.85], "O50": [7.31, 10.29, 3.91], "O51": [8.21, 5.63, 8.79], "O52": [10.8, 1.52, 9.41], "O53": [7.52, 6.92, 0.5], "O54": [7.28, 5.79, 4.95], "O55": [7.12, 2.6, 1.53], "O56": [4.32, 2.18, 9.01], "O57": [5.87, 4.69, 10.51], "O58": [2.36, 0.46, 9.53], "O59": [0.76, 3.68, 10.27], "O60": [2.21, 8.35, 9.6], "O61": [2.5, 11.21, 5.72], "O62": [3.27, 2.7, 5.91], "O63": [0.99, 5.91, 0.66], "O64": [4.84, 1.06, 6.47], "O65": [6.5, 8.06, 8.6], "O66": [8.31, 7.91, 4.08], "O67": [3.19, 10.23, 2.58], "O68": [10.83, 6.69, 7.71], "O69": [9.93, 1.3, 1.49], "O70": [3.46, 3.32, 0.24], "O71": [1.38, 2.49, 1.76], "O72": [0.21, 10.65, 8.16], "O73": [9.12, 9.87, 2.11], "O74": [4.37, 1.33, 1.89], "O75": [9.16, 8.94, 8.51], "O76": [7.44, 1.4, 5.53], "O77": [3.6, 6.52, 1.88], "O78": [3.47, 8.83, 5.09], "O79": [0.75, 3.29, 4.92], "O80": [4.76, 11.59, 4.2], "O81": [8.56, 10.22, 5.97], "O82": [10.22, 3.71, 2.81], "O83": [2.68, 4.52, 3.42], "O84": [9.56, 3.7, 8.35], "O85": [0.22, 10.55, 10.66], "O86": [1.2, 8.28, 1.44], "O87": [1.98, 7.05, 3.89], "O88": [0.59, 10.74, 3.11], "O89": [9.6, 1.49, 7.09], "Si90": [9.81, 7.2, 3.74], "Si91": [3.15, 6.04, 3.4], "Si92": [1.84, 3.57, 6.14], "Si93": [4.4, 7.53, 5.61], "Si94": [0.8, 0.15, 9.53], "Si95": [2.78, 9.71, 6.39], "Si96": [9.0, 1.84, 5.51], "Si97": [4.45, 11.24, 2.57], "Si98": [10.89, 7.21, 0.93], "Si99": [6.84, 7.2, 4.36], "Si100": [6.62, 3.7, 2.58], "Si101": [10.59, 2.44, 8.05], "Si102": [8.58, 5.79, 1.21], "Si103": [3.05, 5.69, 7.61], "Si104": [5.96, 10.59, 0.13], "Si105": [7.14, 1.05, 9.25], "Si106": [7.87, 4.06, 8.36], "Si107": [10.3, 4.21, 4.35], "Si108": [3.53, 1.07, 5.26], "Si109": [7.45, 4.24, 5.35], "F110": [6.91, 11.38, 7.78]}}, "gap_in_hse06_ev": 4.63, "gap_in_r2scan_ev": 3.72, "levels": [{"charges": "+2/+1", "above_valence_edge_in_hse06_ev": 2.64, "below_conduction_edge_in_hse06_ev": 1.99, "above_valence_edge_in_r2scan_ev": 1.93, "notes_on_hse06": ["Here the spin changes on the atoms beside the F, and hardly on the F itself."]}, {"charges": "+1/0", "above_valence_edge_in_hse06_ev": 2.19, "below_conduction_edge_in_hse06_ev": 2.44, "above_valence_edge_in_r2scan_ev": 1.72, "notes_on_hse06": ["Here a carrier lies mainly on the film's atoms beyond the defect's first neighbours at charge 0, in a trap that the film has anyway or that the defect made."]}, {"charges": "0/−1", "above_valence_edge_in_hse06_ev": 3.79, "below_conduction_edge_in_hse06_ev": 0.84, "above_valence_edge_in_r2scan_ev": 3.13, "notes_on_hse06": ["Here a carrier lies mainly on the film's atoms beyond the defect's first neighbours at charge 0 and −1, in a trap that the film has anyway or that the defect made."]}, {"charges": "+2/0", "above_valence_edge_in_hse06_ev": 2.42, "below_conduction_edge_in_hse06_ev": 2.22, "above_valence_edge_in_r2scan_ev": 1.83, "notes_on_hse06": ["Here a carrier lies mainly on the film's atoms beyond the defect's first neighbours at charge 0, in a trap that the film has anyway or that the defect made."]}], "vertical_levels": [{"from_charge": "+2", "to_charge": "+1", "above_valence_edge_in_hse06_ev": 4.06, "below_conduction_edge_in_hse06_ev": 0.58}, {"from_charge": "+1", "to_charge": "+2", "above_valence_edge_in_hse06_ev": 0.47, "below_conduction_edge_in_hse06_ev": 4.16}], "states_in_hse06": [{"charge": "+2", "unpaired_electrons": 0, "lowest_of_the_charges_tried_at_fermi_levels": "below 2.42 eV", "formation_energy_in_hse06_ev": -6.14, "formation_energy_in_r2scan_ev": -4.97, "correction_included_in_hse06_ev": 0.58, "bonds_of_the_added_F": "Si at 1.76, Hf at 2.36, Hf at 2.44 Å", "unpaired_electrons_tried_in_either_method": [0], "starts": {"HSE06": 1, "r²SCAN": 8}, "largest_force_ev_per_angstrom": 0.016, "relaxed_positions_of_atoms_that_moved_over_0.15_angstrom": {"Hf8": [9.18, 10.75, 7.76], "Hf14": [4.05, 0.03, 9.21], "Hf16": [6.47, 11.08, 5.44], "N24": [4.58, 9.83, 10.26], "N33": [3.95, 9.97, 7.66], "O44": [8.52, 0.29, 9.66], "O52": [10.65, 1.51, 9.39], "O58": [2.23, 0.63, 9.77], "O65": [6.52, 8.26, 8.66]}}, {"charge": "+1", "unpaired_electrons": 1, "carriers": "on or beside the defect", "formation_energy_in_hse06_ev": -3.5, "formation_energy_in_r2scan_ev": -3.03, "correction_included_in_hse06_ev": 0.12, "bonds_of_the_added_F": "Hf at 2.07, Hf at 2.23 Å", "atoms_with_most_spin": [{"atom": "Si105", "spin": 0.43, "from_the_added_atom_angstrom": 2.7, "bonds": "O at 1.66, N at 1.66, N at 1.69 Å"}, {"atom": "N21", "spin": 0.16, "from_the_added_atom_angstrom": 4.2, "bonds": "Si at 1.66, Si at 1.71, Hf at 2.31, Hf at 2.91 Å"}], "unpaired_electrons_tried_in_either_method": [1], "starts": {"HSE06": 2, "r²SCAN": 10}, "largest_force_ev_per_angstrom": 0.015, "relaxed_positions_of_atoms_that_moved_over_0.15_angstrom": {"Hf3": [9.59, 10.26, 3.97], "Hf5": [0.73, 1.43, 3.46], "Hf8": [9.08, 10.68, 7.62], "Hf12": [9.24, 11.05, 0.32], "Hf14": [4.11, 0.06, 9.07], "Hf16": [6.51, 10.98, 5.42], "Hf20": [7.24, 9.09, 2.12], "N21": [7.17, 2.93, 9.41], "N33": [3.89, 9.93, 7.6], "O44": [8.41, 0.29, 9.43], "O50": [7.36, 10.26, 3.76], "O58": [2.25, 0.56, 9.64], "O69": [9.67, 1.4, 1.17], "O73": [9.13, 9.9, 1.96], "O76": [7.47, 1.31, 5.66], "O81": [8.68, 10.23, 5.8], "O85": [0.1, 10.53, 10.57], "Si105": [7.09, 1.27, 9.23], "F110": [6.87, 10.56, 7.41]}}, {"charge": "0", "unpaired_electrons": 0, "carriers": "some trapped elsewhere in the film", "lowest_of_the_charges_tried_at_fermi_levels": "above 2.42 eV and below 3.79 eV", "formation_energy_in_hse06_ev": -1.31, "formation_energy_in_r2scan_ev": -1.31, "bonds_of_the_added_F": "Hf at 2.05, Hf at 2.24 Å", "shortest_new_or_shortened_unbridged_contacts_between_the_films_cations": ["Hf7–Si105 at 2.84 Å"], "trapped_pairs": [{"what": "a pair of electrons", "mainly_on": [{"atom": "Si105", "share": 0.33, "from_the_added_atom_angstrom": 2.8, "bonds": "N at 1.71, O at 1.73, N at 1.74, Hf at 2.84 Å"}, {"atom": "N21", "share": 0.17, "from_the_added_atom_angstrom": 4.4, "bonds": "Si at 1.70, Si at 1.71, Hf at 2.21 Å"}, {"atom": "Hf7", "share": 0.1, "from_the_added_atom_angstrom": 4.0, "bonds": "O at 1.99, O at 2.07, O at 2.09, N at 2.13, O at 2.35, Si at 2.84 Å"}]}], "unpaired_electrons_tried_in_either_method": [0, 2], "starts": {"HSE06": 3, "r²SCAN": 17}, "largest_force_ev_per_angstrom": 0.039, "relaxed_positions_of_atoms_that_moved_over_0.15_angstrom": {"Hf3": [9.59, 10.29, 3.94], "Hf5": [0.72, 1.47, 3.44], "Hf7": [5.23, 2.73, 7.31], "Hf8": [9.05, 10.68, 7.62], "Hf9": [5.75, 2.93, 0.24], "Hf12": [9.16, 11.13, 0.27], "Hf14": [4.11, 0.05, 9.07], "Hf16": [6.5, 10.99, 5.4], "Hf20": [7.25, 9.09, 2.1], "N21": [7.23, 2.92, 9.55], "N32": [6.96, 3.94, 7.07], "N33": [3.88, 9.92, 7.59], "N36": [9.87, 0.99, 4.37], "O44": [8.32, 0.29, 9.36], "O45": [7.45, 9.74, -0.01], "O48": [6.53, 3.54, 4.35], "O50": [7.35, 10.24, 3.76], "O52": [10.66, 1.48, 9.37], "O54": [7.26, 5.83, 5.11], "O55": [7.1, 2.62, 1.76], "O56": [4.19, 2.14, 8.91], "O58": [2.24, 0.47, 9.67], "O64": [4.9, 0.94, 6.32], "O69": [9.66, 1.44, 1.17], "O73": [9.1, 9.96, 1.93], "O80": [4.79, 11.48, 4.1], "O81": [8.73, 10.3, 5.77], "O85": [0.01, 10.53, 10.57], "Si100": [6.6, 3.77, 2.75], "Si105": [6.94, 1.3, 9.07], "Si106": [7.88, 4.09, 8.51], "Si109": [7.46, 4.27, 5.5], "F110": [6.85, 10.38, 7.32]}}, {"charge": "−1", "unpaired_electrons": 1, "carriers": "some trapped elsewhere in the film", "lowest_of_the_charges_tried_at_fermi_levels": "above 3.79 eV", "formation_energy_in_hse06_ev": 2.49, "formation_energy_in_r2scan_ev": 1.81, "correction_included_in_hse06_ev": 0.21, "bonds_of_the_added_F": "Hf at 2.00, Hf at 2.18 Å", "atoms_with_most_spin": [{"atom": "Hf7", "spin": 0.24, "from_the_added_atom_angstrom": 4.4, "bonds": "O at 2.05, O at 2.08, N at 2.10, O at 2.11, N at 2.38, O at 2.77 Å"}, {"atom": "Si105", "spin": 0.17, "from_the_added_atom_angstrom": 3.1, "bonds": "N at 1.74, O at 1.75, N at 1.76 Å"}, {"atom": "Hf8", "spin": 0.14, "from_the_added_atom_angstrom": 2.2, "bonds": "O at 1.90, O at 2.00, F at 2.18, O at 2.20, O at 2.25, O at 2.31 Å"}, {"atom": "Hf14", "spin": 0.13, "from_the_added_atom_angstrom": 3.7, "bonds": "N at 2.02, O at 2.04, N at 2.06, O at 2.14, N at 2.30 Å"}], "trapped_pairs": [{"what": "a pair of electrons", "mainly_on": [{"atom": "Si105", "share": 0.35, "from_the_added_atom_angstrom": 3.1, "bonds": "N at 1.74, O at 1.75, N at 1.76 Å"}, {"atom": "N21", "share": 0.12, "from_the_added_atom_angstrom": 4.7, "bonds": "Si at 1.73, Si at 1.76, Hf at 2.32, Hf at 2.38 Å"}, {"atom": "N29", "share": 0.1, "from_the_added_atom_angstrom": 4.0, "bonds": "Si at 1.70, Si at 1.74, Hf at 2.24, Hf at 2.30 Å"}]}], "other_minima": [{"uncorrected_energy_over_this_in_hse06_ev": 0.32, "unpaired_electrons": 1}, {"uncorrected_energy_over_this_in_hse06_ev": 0.42, "unpaired_electrons": 1}], "unpaired_electrons_tried_in_either_method": [1], "starts": {"HSE06": 3, "r²SCAN": 21}, "largest_force_ev_per_angstrom": 0.028, "relaxed_positions_of_atoms_that_moved_over_0.15_angstrom": {"Hf7": [5.36, 2.74, 7.52], "Hf16": [6.27, 11.09, 5.48], "O56": [4.27, 2.23, 9.17], "O64": [4.86, 1.16, 6.26], "O70": [3.44, 3.48, 0.28], "O74": [4.31, 1.32, 1.74], "O76": [7.55, 1.19, 5.76], "O81": [9.37, 10.09, 6.01], "Si105": [7.13, 1.08, 9.09], "F110": [7.02, 10.02, 6.98]}}]}